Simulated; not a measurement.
{"formula": "LaPtSbO6", "space_group": "P312", "property": "phonon spectrum", "method": {"name": "harmonic phonons by finite displacements in r²SCAN", "program": "The DFT code for the forces and phonopy 4.13 for the interpolation, with our own scripts for the force constants and sums", "known_error": "In our tests of r²SCAN on insulators without moments, the highest optical frequency at Γ, without any longitudinal shift, was typically 1.3% from the measured one (91 crystals) and the entropy at 298 K 1.2% (62), with nine in ten within about 6 and 4%, but one soft polar mode was 30% too low."}, "notes": ["The force constants are from frozen waves at 6 distinct wavevectors, on a superlattice that is at least 10 Å across.", "The LO–TO splitting is from Born charges and ε∞ found by perturbation theory with r²SCAN.", "The optical frequencies at Γ are without the shift of the longitudinal modes.", "The sums over the modes are given whether or not the crystal survives to each temperature, and leave out anharmonicity and thermal expansion.", "An instability between the calculated wavevectors could be missed, as could a weak one to a uniform strain.", "The Debye temperature is that of a Debye spectrum with the same mean frequency, and can lie far from the usual one, which rests on the sound waves.", "The dispersion's lines are in the reciprocal axes of the conventional cell, and run from Γ up to the wave that doubles the primitive cell. A point with * is interpolated, which is least sure for the lowest branches, and can make a real mode imaginary. At ζ = 0 the longitudinal modes have their shift for that direction.", "The values leave out spin–orbit coupling.", "The remaining notes are on the crystal's structure and ground state.", "In our tests on compounds of Rh, Ir, Pd, Pt or Au with oxygen or a halogen, the gap in r²SCAN was typically 30 to 50% narrower than HSE06's, which may itself be too wide."], "values": {"has_imaginary_modes": false, "highest_frequency_cm-1": 687, "optical_frequencies_at_gamma_cm-1": [119, 119, 122, 180, 228, 228, 249, 282, 282, 305, 305, 332, 497, 497, 522, 522, 532, 564, 591, 592, 592, 624, 624, 678], "highest_longitudinal_frequency_at_gamma_cm-1": 685, "frequencies_at_zone_boundary_cm-1": {"L": [43, 79, 105, 115, 116, 146, 172, 200, 227, 239, 252, 274, 291, 326, 352, 504, 504, 511, 552, 557, 582, 587, 592, 595, 634, 649, 670], "M": [66, 72, 110, 114, 115, 131, 181, 196, 228, 255, 264, 272, 292, 312, 352, 494, 510, 511, 549, 559, 580, 588, 599, 623, 632, 645, 669], "A": [72, 72, 98, 98, 106, 180, 184, 206, 206, 278, 278, 280, 308, 320, 320, 499, 499, 534, 534, 537, 588, 594, 594, 613, 613, 675, 687]}, "dispersion_cm-1": {"(ζ, 0, 0)": {"ζ = 0": [0, 0, 0, 119, 122, 148, 180, 228, 229, 249, 282, 288, 305, 314, 332, 497, 511, 522, 532, 564, 590, 591, 592, 614, 624, 663, 678], "ζ = 1/4*": [36, 59, 103, 105, 124, 137, 161, 224, 224, 253, 270, 285, 305, 308, 342, 501, 508, 512, 539, 560, 579, 592, 596, 626, 626, 654, 676], "ζ = 1/2": [66, 72, 110, 114, 115, 131, 181, 196, 228, 255, 264, 272, 292, 312, 352, 494, 510, 511, 549, 559, 580, 588, 599, 623, 632, 645, 669]}, "(ζ, ζ, 0)": {"ζ = 0": [0, 0, 0, 119, 122, 148, 180, 228, 229, 249, 282, 288, 305, 314, 332, 497, 511, 522, 532, 564, 590, 591, 592, 614, 624, 663, 678], "ζ = 1/3*": [78, 97, 101, 106, 113, 127, 188, 197, 202, 267, 272, 276, 299, 302, 351, 497, 498, 533, 534, 558, 564, 604, 605, 620, 638, 641, 660], "ζ = 1/2": [66, 72, 110, 114, 115, 131, 181, 196, 228, 255, 264, 272, 292, 312, 352, 494, 510, 511, 549, 559, 580, 588, 599, 623, 632, 645, 669]}, "(0, 0, ζ)": {"ζ = 0": [0, 0, 0, 119, 119, 162, 185, 228, 228, 265, 282, 282, 305, 305, 332, 497, 497, 522, 522, 534, 591, 592, 592, 624, 624, 678, 685], "ζ = 1/4": [44, 44, 72, 110, 114, 170, 189, 215, 219, 267, 277, 281, 312, 316, 324, 496, 499, 520, 534, 535, 590, 592, 593, 618, 621, 676, 686], "ζ = 1/2": [72, 72, 98, 98, 106, 180, 184, 206, 206, 278, 278, 280, 308, 320, 320, 499, 499, 534, 534, 537, 588, 594, 594, 613, 613, 675, 687]}}, "density_of_states": {"bin_width_cm-1": 40, "percent_of_modes": [0, 6, 10, 6, 4, 7, 9, 9, 5, 0, 0, 0, 10, 8, 11, 8, 7, 0]}, "mean_frequency_cm-1": 367, "mean_frequency_by_element_cm-1": {"La": 121, "Pt": 200, "Sb": 238, "O": 457}, "debye_temperature_of_the_mean_frequency_K": 704, "widest_gap_cm-1": 137, "branch_groups": [{"branches": 9, "range_cm-1": [0, 230], "kinetic_energy_percent": {"La": 32, "O": 27, "Pt": 24, "Sb": 18}}, {"branches": 6, "range_cm-1": [239, 357], "kinetic_energy_percent": {"O": 71, "Sb": 18}}, {"branches": 12, "range_cm-1": [494, 687], "kinetic_energy_percent": {"O": 94}}], "zero_point_energy_meV_per_atom": 68.3, "vibrational_free_energy_meV_per_atom": {"50 K": 68, "100 K": 66, "200 K": 57, "298 K": 40, "600 K": -47, "1000 K": -217}, "vibrational_entropy_J_per_K_mol_atoms": {"50 K": 1.7, "100 K": 5.4, "200 K": 13.1, "298 K": 19.8, "600 K": 34.6, "1000 K": 46.7}, "isochoric_heat_capacity_J_per_K_mol_atoms": {"50 K": 3.3, "100 K": 7.8, "200 K": 14.6, "298 K": 18.7, "600 K": 23.0, "1000 K": 24.2}, "isochoric_specific_heat_at_298_K_J_per_g_K": 0.305, "mean_on_site_force_constant_N_per_m": {"La": 147, "Pt": 712, "Sb": 563, "O": 225}, "rms_displacement_along_one_axis_at_298_K_Å": {"La": 0.076, "Pt": 0.06, "Sb": 0.062, "O": 0.086}, "rms_displacement_along_one_axis_at_0_K_Å": {"La": 0.034, "Pt": 0.026, "Sb": 0.03, "O": 0.055}, "rms_displacement_by_axis_at_298_K_Å": {"La": {"c": 0.066, "perpendicular to c": 0.081}, "Pt": {"c": 0.068, "perpendicular to c": 0.055}, "Sb": {"c": 0.07, "perpendicular to c": 0.058}, "O": {"c": 0.091, "perpendicular to c": 0.083}}}, "structure": {"cell": {"a": 5.274, "c": 5.214}, "sites": [["La", "1a", 0, 0, 0], ["Pt", "1d", "1/3", "2/3", 0.5], ["Sb", "1f", "2/3", "1/3", 0.5], ["O", "6l", 0.3657, 0.0026, 0.2899]], "relaxed_in": "r²SCAN", "starting_structure": "a calculated one, made by putting other elements into a structure from the Materials Project or the Crystallography Open Database and relaxing it with the learned potential PET-OMat"}, "ground_state": {"method": "r²SCAN", "program": "dft", "energy_above_hull_meV_per_atom": 0, "magnetic_order": "none"}, "notes_on_the_results": {"notes": ["The zone's boundary is listed only where a wave doubles the cell. The softest mode there has 43% of its kinetic energy on La, 22% on Pt, 20% on Sb and 15% on O, and moves the atoms mostly perpendicular to c. La moves furthest."]}, "run_times": {"this_property": ["r²SCAN single point, 13 runs (9 atoms, 192 k-points): 13 to 30 s each on 4 vCPUs (AMD EPYC), summing to 5.7 min.", "r²SCAN single point, 5 runs (18 atoms, 96 k-points): 14 to 17 s each on 16 vCPUs (AMD EPYC), summing to 73 s.", "r²SCAN single point, 48 runs: from 10 s (18 atoms, 96 k-points) to 59 s (36 atoms, 48 k-points) on 16 vCPUs, summing to 19 min.", "r²SCAN DFPT permittivity and Born charges with their ground state (9 atoms, 5×5×5 k-mesh, further k-points of its own for the field's response): 8 s on 16 vCPUs (AMD EPYC).", "phonopy, phonon spectrum and thermal properties from given force constants (9 atoms): 2 s on 4 vCPUs (AMD EPYC).", "phonopy, phonon density of states from given force constants (9 atoms): 2 s on 4 vCPUs (AMD EPYC).", "phonopy, phonon dispersion from given force constants (9 atoms): 1 s on 4 vCPUs (AMD EPYC).", "Together these used 5.9 vCPU-hours."]}}